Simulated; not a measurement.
{"formula": "MgCdBr4", "space_group": "R-3m", "property": "effective masses", "method": {"name": "r²SCAN+rVV10 without spin–orbit coupling or phonons, as the bare bands' conductivity masses, averaged over each edge's carriers at 300 K", "program": "The DFT code and BoltzTraP2 26.3.1", "known_error": "We have no test on bands as narrow as its holes', whose masses depend strongly on the functional, and whose real carriers often hop as small polarons, while in our tests the electrons' masses of 12 semiconductors were 8% off HSE06's."}, "notes": ["A carrier's mass is the harmonic mean over directions.", "The distance to the next band is the least at one k-point, among the states within 0.1 eV of the edge.", "Spin–orbit coupling splits a degenerate valence top, and can make the holes' density-of-states mass lighter.", "Coordinates of k are in the reciprocal axes of the conventional cell.", "The remaining notes are on the crystal's structure and ground state.", "The gap of a halide in r²SCAN+rVV10 is typically 25 to 35% too narrow, by our tests."], "structure": {"cell": {"a": 3.902, "c": 37.805}, "sites": [["Mg", "3a", 0, 0, 0], ["Cd", "3b", 0, 0, 0.5], ["Br", "6c", 0, 0, 0.1242], ["Br", "6c", 0, 0, 0.2944]], "relaxed_in": "r²SCAN+rVV10", "starting_structure": "a calculated one, made by putting other elements into a structure from the Materials Project or the Crystallography Open Database and relaxing it with the learned potential PET-OMat"}, "values": {"electron_mass_mₑ": 0.37, "electron_masses_by_direction_mₑ": {"in the ab plane": 0.33, "along c": 0.49}, "electron_density_of_states_mass_mₑ": 0.37, "effective_density_of_conduction_states_at_300_K_per_cm3": 5.5e+18, "conduction_bottom_at": "Γ", "distance_to_the_next_conduction_band_eV": 1.55, "hole_mass_mₑ": 3.3, "hole_masses_by_direction_mₑ": {"in the ab plane": 2.3, "along c": 27}, "hole_density_of_states_mass_mₑ": 6.8, "effective_density_of_valence_states_at_300_K_per_cm3": 4.4e+20, "valence_top_at": "zone-boundary point k = (0, 0, 1.5)", "distance_to_the_next_valence_band_eV": 0.0}, "ground_state": {"method": "r²SCAN+rVV10", "program": "dft", "energy_above_hull_meV_per_atom": 5, "magnetic_order": "none"}, "notes_on_the_results": {"notes": ["The valence band comes within 0.02 eV of its top at Γ too.", "Two bands meet at the valence top, to within 5 meV."]}, "run_times": {"this_property": ["r²SCAN+rVV10 single point with band energies, 2 runs (6 atoms, 100 k-points): 5 s (bands at 49 k-points) and 7 s (bands at 22 k-points) on 4 vCPUs (AMD EPYC).", "r²SCAN+rVV10 single point with band energies, 4 runs (6 atoms, 100 k-points): from 6 s (bands at 262 k-points) to 9 s (bands at 320 k-points) on 16 vCPUs (AMD EPYC), summing to 31 s.", "BoltzTraP2, band interpolation and Boltzmann transport (6 atoms, 8 bands, 524 irreducible k-points): 22 s on 4 vCPUs (Intel Xeon).", "Together these used 11 vCPU-minutes."]}}